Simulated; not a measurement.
{"formula": "K3Ti2Br9", "space_group": "P2_1", "property": "a calculation that gave no result", "of": {"calculation": "the dielectric response"}, "method": {"name": "the dielectric response, for the crystal as relaxed in r²SCAN+U+rVV10 (U = 1.4 eV on Ti)", "program": "dft"}, "notes": ["Perturbation theory here doesn't take r²SCAN+U+rVV10 with spin. So this calculation moves atoms for the vibrations and the Born charges, and takes the electronic permittivity from HSE06, or failing that from PBEsol. It also repeats the whole in PBEsol, for comparison.", "The remaining notes are on the crystal's structure and ground state.", "In our tests on five chlorides and bromides, the gap in r²SCAN with a U was up to 1.5 eV too narrow.", "r²SCAN+U+rVV10 can choose the wrong magnetic order, or give one to a crystal that really has none.", "A U can give moments to a compound with one d electron that really has none, as it does the metal SrVO₃, and VO₂, whose ions really pair.", "With a U, an order of the d orbitals can distort a crystal far more than it really does."], "structure": {"cell": {"a": 7.334, "b": 18.36, "c": 7.378, "beta": 119.69}, "sites": [["K", "2a", 0.0079, 0, 0.0069], ["K", "2a", 0.3249, 0.6886, 0.7046], ["K", "2a", 0.3406, 0.3124, 0.628], ["Ti", "2a", 0.3404, 0.9092, 0.6916], ["Ti", "2a", 0.3459, 0.0923, 0.6537], ["Br", "2a", 0.0192, 0.0033, 0.5577], ["Br", "2a", 0.1185, 0.8333, 0.3768], ["Br", "2a", 0.1311, 0.1601, 0.3114], ["Br", "2a", 0.2258, 0.8419, 0.9197], ["Br", "2a", 0.2276, 0.1713, 0.8505], ["Br", "2a", 0.3222, 0.6596, 0.2524], ["Br", "2a", 0.3278, 0.338, 0.1771], ["Br", "2a", 0.4551, 0.508, 0.0047], ["Br", "2a", 0.4563, 0.9911, 0.4641]], "relaxed_in": "r²SCAN+U+rVV10 (U = 1.4 eV on Ti)", "starting_structure": "a calculated one from the Materials Cloud three-dimensional crystals database, as copied in the data set Massive Atomic Diversity"}, "ground_state": {"method": "r²SCAN+U+rVV10", "program": "dft", "energy_above_hull_meV_per_atom": 0, "magnetic_order": "antiferromagnetic"}, "notes_on_the_results": {"notes": ["It was stopped before it finished.", "The remaining notes are on the crystal's structure and ground state.", "The crystal's relaxation began in space group P6_3/m with 28 atoms in the primitive cell, and didn't keep that symmetry."]}, "run_times": {"this_calculation": ["r²SCAN+U+rVV10 finite-difference Γ-point phonons with their ground state, unfinished (28 atoms, 20 k-points, spin-polarised): 5.9 h on 16 vCPUs (AMD EPYC)."]}}